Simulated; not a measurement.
{"conductor": "Ru (hcp)", "grain_boundary": "asymmetric 22° boundary (10 -9 -1 7)/(5 -11 6 7)", "guest": "O", "series": ["O at the asymmetric 22° boundary (10 -9 -1 7)/(5 -11 6 7) of Ru (hcp)", "6.75 guests per nm² at the asymmetric 22° boundary (10 -9 -1 7)/(5 -11 6 7) of Ru (hcp)"], "method_of_the_energies": "Plane-wave PAW DFT in our DFT code, at 0 K, without vibrations or spin–orbit coupling. The periodic cell has 286 atoms, and two boundaries about 16 Å apart, which an inversion makes alike. r²SCAN relaxed its atoms (to 0.015 eV/Å, on a coarser mesh, and without the program's test for saddles) and its third vector. The energies are single points on a mesh of 18 k-points in the whole zone, in a single layer along the normal, with a Gaussian smearing of 0.15 eV extrapolated to none, and with the search for lower electronic states on. Those in PBEsol and RPBE are on r²SCAN's structures, scaled evenly to each method's own bulk volume. The plane waves fade out smoothly around 540 eV in r²SCAN, 510 eV in PBEsol and 510 eV in RPBE. The segregation energy is the mean cost of moving a guest to the boundary from the perfect crystal, so a negative one favours the boundary. In the perfect crystal the guest has the lowest of 3 forms that r²SCAN relaxed, in holes that a learned potential proposed or in an atom's place. That cell is fixed, and has 144 sites and 66 k-points. Any of the host's atoms that are gained or lost count at the bulk's energy. The clean boundary has the same cutoffs and k-points.", "method_of_the_resistance": "Landauer transmission at zero bias between two semi-infinite perfect crystals, from plane-wave PAW DFT in our DFT code, in r²SCAN, PBEsol and LAK (the meta-GGA of Lebeda, Aschebrock and Kümmel), all on one structure. The junction's potential comes from a slab of 407 atoms, with about 15 Å or more of each crystal, k-points that span 38 Å or more, a Gaussian smearing of 0.1 eV and no search for lower electronic states. Each crystal's potential comes from a bulk run of its own. The plane waves fade out smoothly around 540 eV in r²SCAN, 510 eV in PBEsol and 570 eV in LAK. The conductance per area, G, is averaged over the electrons' energies at 300 K, with the atoms at rest, and is summed over 50 inequivalent k-points in r²SCAN, on a fixed mesh of 12×8. With G₁ and G₂ the perfect crystals' ballistic conductances, the specific resistance is 1/G − (1/G₁ + 1/G₂)/2, a formula that takes the arriving electrons' directions to be randomised. 1 fΩ m² is 10⁻¹⁵ Ω m². The junction is one boundary of the periodic cell, cut midway to the next on each side, and not relaxed again. The program's second, refined self-consistent run was left out.", "structure_found_by": "The clean boundary is the lowest that r²SCAN relaxed after a search on learned potentials. Each of its repeats was given 8 guests. 2 independent searches, and one more from their best, made 4,413 trials on the learned NEP89 and PET-MAD-XS, many with annealing, that varied the guests' places and the host's atoms. The learned PET-MAD ranked the best, and another learned potential annealed the lowest again. r²SCAN relaxed 7 candidates, and this is the lowest that ended soundly, as the relaxation's mesh ranked them. No larger repeat was tried, and the search kept the boundary to a layer about 10 Å thick. The host could rebuild, so the added resistance includes any change of the host's own form, and the segregation energy any gain that the clean boundary's search had missed.", "tests": "For three lone O and C atoms at such boundaries in Ru and Cu, finer meshes at the boundary changed the segregation energy by at most 0.025 eV (2.5%). A finer sum over k-points, with 15 Å of each crystal in place of 11, changed the added resistance by at most 3% of itself. Thicker grains weren't tested with a guest. Without one, grains about 1.7 times as thick changed the resistance by 7% in MoSi2, by 4% in Cu and by under 2% in seven other conductors. On 15 ordered grain boundaries in 11 conductors, 25 Å of each crystal in the slab changed the resistance by at most 0.5%. As a second code, SIESTA with TBtrans repeated 21 of our smaller general boundaries and faults in PBEsol, on the same structures and by the same formula. Of those, 9 had guests, and all were drawn at random. Our DFT code's whole resistance differed from SIESTA's by a median 0.9%, and by at most 19%.", "lab_check": "We found no usable measurement of what a known amount of an impurity adds to a boundary's resistance. On elemental metals' clean boundaries this method missed its lab check, as in earlier studies, since real polycrystals resisted up to several times as much. These energies haven't been compared with measurements.", "geometry": {"chosen": "At random, from the boundaries with unlike planes on the two sides that fit a small periodic cell, are turned by over 15° and lie over 10° from a symmetric one. It stands for a general boundary, but isn't a draw from a real film's.", "lower grain": {"plane": "(10 -9 -1 7)", "along_x": "[-1 -4 5 -3]"}, "upper grain": {"plane": "(5 -11 6 7)", "along_x": "[-4 -1 5 -3]"}, "disorientation_deg": 22, "that_smallest_equivalent_rotation's_axis_from_the_boundary's_normal_deg": 68, "largest_strain_of_either_grain_in_the_plane_percent": 0.0, "r²SCAN_lattice_constants_A": [2.704, 2.704, 4.262]}, "guests_per_nm2": 6.75, "segregation_energy_eV": {"r²SCAN": -2.53, "PBEsol": -2.61, "RPBE": -2.4}, "resistance": {"r²SCAN": {"specific_resistance_fOhm_m2": 0.913, "conductance_per_fOhm_m2": 0.6482, "perfect_crystal's_ballistic_conductance_per_fOhm_m2": {"lower grain": 1.57, "upper grain": 1.61}, "percent_of_channels_reflected": {"lower grain": 58.7, "upper grain": 59.7}, "percent_that_must_reflect_for_want_of_a_channel_at_the_same_wavevector_of_this_cell": {"lower grain": 2.0, "upper grain": 4.0}, "change_in_the_resistance_on_every_other_k_point_percent": 0.1}, "PBEsol": {"specific_resistance_fOhm_m2": 0.903, "conductance_per_fOhm_m2": 0.6513, "perfect_crystal's_ballistic_conductance_per_fOhm_m2": {"lower grain": 1.56, "upper grain": 1.6}, "percent_of_channels_reflected": {"lower grain": 58.3, "upper grain": 59.3}, "percent_that_must_reflect_for_want_of_a_channel_at_the_same_wavevector_of_this_cell": {"lower grain": 2.0, "upper grain": 5.0}, "change_in_the_resistance_on_every_other_k_point_percent": 0.1}, "LAK": {"specific_resistance_fOhm_m2": 0.931, "conductance_per_fOhm_m2": 0.6414, "perfect_crystal's_ballistic_conductance_per_fOhm_m2": {"lower grain": 1.57, "upper grain": 1.61}, "percent_of_channels_reflected": {"lower grain": 59.2, "upper grain": 60.2}, "percent_that_must_reflect_for_want_of_a_channel_at_the_same_wavevector_of_this_cell": {"lower grain": 2.0, "upper grain": 4.0}, "change_in_the_resistance_on_every_other_k_point_percent": 0.2}}, "its_range_across_methods_as_percent_of_their_mean": 3.1, "resistivity_that_one_such_boundary_across_a_line_every_10_nm_would_add_uOhm_cm": {"r²SCAN": 9.13, "PBEsol": 9.03, "LAK": 9.31}, "the_clean_boundary": {"r²SCAN_energy_J_m2": 2.03, "specific_resistance_fOhm_m2": {"r²SCAN": 0.662, "PBEsol": 0.668, "LAK": 0.664}}, "added_resistance": {"fOhm_m2": {"r²SCAN": 0.251, "PBEsol": 0.235, "LAK": 0.267}, "as_percent_of_the_clean": {"r²SCAN": 37.9, "PBEsol": 35.2, "LAK": 40.2}, "agreement": "Every method has the resistance rise.", "fOhm_m2_on_every_other_k_point": {"r²SCAN": 0.254, "PBEsol": 0.238, "LAK": 0.27}}, "the_boundary": {"about": "In r²SCAN, against the perfect crystal with as many atoms. An atom is disturbed if its dozen or so nearest neighbours lie, as a root mean square, over 0.26 Å from their places on either side. Those counts, the distances and the holes are of the host's atoms alone. A guest's neighbours reach to 1.25 times its shortest bond to another element, allowing for the atoms' sizes.", "guests": [{"height_over_the_boundary's_plane_A": 0.6, "neighbours_A": [["Ru", 1.95], ["Ru", 1.95], ["Ru", 2.01]], "Voronoi_volume_A3": 11.6, "Bader_charge_e": -0.95}, {"height_over_the_boundary's_plane_A": 0.5, "neighbours_A": [["Ru", 2.01], ["Ru", 2.09], ["Ru", 2.1], ["Ru", 2.1]], "Voronoi_volume_A3": 11.3, "Bader_charge_e": -0.97}, {"height_over_the_boundary's_plane_A": -1.0, "neighbours_A": [["Ru", 2.0], ["Ru", 2.03], ["Ru", 2.05], ["Ru", 2.3], ["Ru", 2.38]], "Voronoi_volume_A3": 10.5, "Bader_charge_e": -0.97}, {"height_over_the_boundary's_plane_A": -0.3, "neighbours_A": [["Ru", 1.96], ["Ru", 1.97], ["Ru", 2.0]], "Voronoi_volume_A3": 11.5, "Bader_charge_e": -0.93}, {"height_over_the_boundary's_plane_A": -0.1, "neighbours_A": [["Ru", 1.99], ["Ru", 2.05], ["Ru", 2.05], ["Ru", 2.39]], "Voronoi_volume_A3": 12.1, "Bader_charge_e": -0.97}, {"height_over_the_boundary's_plane_A": 0.5, "neighbours_A": [["Ru", 1.98], ["Ru", 1.99], ["Ru", 1.99], ["Ru", 2.02]], "Voronoi_volume_A3": 11.4, "Bader_charge_e": -0.95}, {"height_over_the_boundary's_plane_A": -1.0, "neighbours_A": [["Ru", 1.94], ["Ru", 1.99], ["Ru", 2.0]], "Voronoi_volume_A3": 12.1, "Bader_charge_e": -0.94}, {"height_over_the_boundary's_plane_A": 0.2, "neighbours_A": [["Ru", 1.99], ["Ru", 2.0], ["Ru", 2.09], ["Ru", 2.2], ["Ru", 2.48]], "Voronoi_volume_A3": 10.7, "Bader_charge_e": -0.95}], "the_guest_in_the_bulk": {"sort": "an added atom", "neighbours_A": [["Ru", 1.88], ["Ru", 1.91], ["Ru", 1.91], ["Ru", 1.91]], "Voronoi_volume_A3": 9.9, "Bader_charge_e": -0.98}, "with_the_guests": {"repeat's_area_A2": 118.5, "excess_volume_A3_per_A2": 0.7, "disturbed_atoms_per_nm2": 34.6, "thickness_of_their_layer_A": 6.1, "change_in_pairs_within_3.24_A_per_nm2": {"Ru–Ru": -31.2}, "shortest_distances_A": {"Ru–Ru": {"here": 2.5, "in_the_bulk": 2.64}}, "roomiest_hole's_distance_to_its_atoms_A": {"here": 2.36, "in_the_bulk": 1.89}}, "clean": {"repeat's_area_A2": 118.5, "excess_volume_A3_per_A2": 0.27, "disturbed_atoms_per_nm2": 32.1, "thickness_of_their_layer_A": 5.0, "change_in_pairs_within_3.24_A_per_nm2": {"Ru–Ru": -13.5}, "shortest_distances_A": {"Ru–Ru": {"here": 2.38, "in_the_bulk": 2.64}}, "roomiest_hole's_distance_to_its_atoms_A": {"here": 2.12, "in_the_bulk": 1.89}}}, "structure": {"repeat_in_the_plane_A": [[8.3278, 0.0, 0.0], [3.4715, 14.2352, 0.0]], "lower_crystal": {"fills_the_heights_below_A": 0.0, "vectors_A": [[-8.3278, 0.0, 0.0], [-3.4715, -14.2352, 0.0], [-2.1951, 1.5626, 0.2277]], "atoms_A": [["Ru", 7.104, 7.653, -0.095], ["Ru", 6.452, 6.411, 2.144]]}, "atoms_between_A": [["Ru", 4.691, 6.587, 0.103], ["Ru", 4.901, 9.22, 0.149], ["Ru", 2.5, 8.142, 0.337], ["Ru", 2.717, 10.779, 0.367], ["Ru", 8.643, 9.704, 0.558], ["Ru", 8.859, 12.349, 0.591], ["Ru", 6.448, 11.273, 0.799], ["Ru", 6.644, 13.898, 0.812], ["Ru", 4.239, 12.825, 1.024], ["Ru", 0.979, 1.224, 1.039], ["Ru", 6.918, 0.164, 1.223], ["Ru", 7.113, 2.779, 1.248], ["Ru", 4.704, 1.722, 1.444], ["Ru", 4.908, 4.349, 1.476], ["Ru", 2.508, 3.278, 1.665], ["Ru", 2.716, 5.912, 1.721], ["Ru", 8.643, 4.846, 1.879], ["Ru", 8.865, 7.49, 1.959], ["Ru", 6.44, 6.419, 2.112], ["Ru", 6.667, 9.043, 2.18], ["Ru", 4.256, 7.982, 2.384], ["Ru", 4.482, 10.632, 2.478], ["Ru", 10.391, 9.549, 2.626], ["Ru", 10.611, 12.176, 2.681], ["Ru", 8.207, 11.08, 2.818], ["Ru", 8.436, 13.736, 2.883], ["Ru", 6.02, 12.679, 3.083], ["Ru", 2.766, 1.066, 3.122], ["Ru", 0.338, -0.005, 3.305], ["Ru", 8.88, 2.64, 3.321], ["Ru", 6.659, 4.203, 3.47], ["Ru", 6.474, 1.554, 3.537], ["Ru", 4.266, 3.108, 3.712], ["Ru", 4.481, 5.729, 3.777], ["Ru", 2.084, 4.691, 3.987], ["Ru", 2.3, 7.346, 4.04], ["Ru", 8.196, 6.25, 4.151], ["Ru", 8.411, 8.852, 4.192], ["Ru", 6.023, 7.784, 4.4], ["Ru", 6.205, 10.4, 4.426], ["Ru", 3.824, 9.378, 4.722], ["Ru", 4.046, 11.967, 4.786], ["Ru", 10.142, 13.546, 4.923], ["Ru", 10.031, 10.866, 4.941], ["Ru", 7.738, 12.438, 5.032], ["Ru", 4.475, 0.869, 5.138], ["Ru", 2.272, 2.434, 5.287], ["Ru", 5.658, 13.974, 5.343], ["Ru", 8.355, 4.037, 5.502], ["Ru", 8.176, 1.417, 5.532], ["Ru", 6.019, 2.97, 5.665], ["Ru", 6.218, 5.564, 5.695], ["Ru", 3.973, 7.07, 6.003], ["Ru", 3.784, 4.424, 6.078], ["O", 3.821, 13.774, 6.183], ["O", 8.567, 11.057, 6.2], ["Ru", 1.522, 6.075, 6.225], ["Ru", 10.292, 8.638, 6.35], ["Ru", 7.81, 7.604, 6.408], ["Ru", 5.588, 9.164, 6.63], ["Ru", 5.921, 11.723, 6.809], ["O", 9.721, 13.371, 6.875], ["O", 1.572, 1.979, 7.092], ["Ru", 3.511, 10.763, 7.235], ["Ru", 7.817, 13.522, 7.33], ["O", 7.139, 1.538, 7.344], ["Ru", 1.477, 3.966, 7.585], ["O", 6.393, 5.194, 7.64], ["Ru", 4.985, 1.811, 7.667], ["O", 8.806, 8.948, 7.676], ["O", 6.413, 7.81, 7.758], ["Ru", 4.287, 13.309, 8.07], ["Ru", 7.134, 3.397, 8.081], ["Ru", 8.151, 10.882, 8.148], ["Ru", 3.239, 5.842, 8.153], ["Ru", 3.819, 8.456, 8.42], ["Ru", 2.695, 0.932, 8.457], ["Ru", 10.174, 12.612, 8.635], ["Ru", 7.956, 5.869, 8.658], ["Ru", 3.505, 3.388, 8.935], ["Ru", 5.706, 10.201, 8.95], ["Ru", 9.756, 7.645, 9.013], ["Ru", 7.415, 0.884, 9.203], ["Ru", 6.436, 12.692, 9.334], ["Ru", 5.431, 5.075, 9.415], ["Ru", 10.425, 10.172, 9.533], ["Ru", 1.042, 2.621, 9.722], ["Ru", 6.041, 7.672, 9.733], ["Ru", 4.954, 0.117, 9.813], ["Ru", 1.65, 5.141, 10.06], ["Ru", 4.036, 11.792, 10.062], ["Ru", 5.617, 2.609, 10.291], ["Ru", 8.002, 9.355, 10.307], ["Ru", 1.188, 0.102, 10.455], ["Ru", 3.655, 6.817, 10.487], ["Ru", 8.645, 11.857, 10.648], ["Ru", 7.614, 4.274, 10.776], ["Ru", 4.254, 9.319, 10.923], ["Ru", 3.204, 1.777, 10.97], ["Ru", 8.243, 6.817, 11.08], ["Ru", 10.605, 13.512, 11.188], ["Ru", 3.873, 4.307, 11.392], ["Ru", 6.239, 11.012, 11.426], ["Ru", 10.182, 8.5, 11.607], ["Ru", 7.799, 1.796, 11.638], ["Ru", 5.836, 6.027, 11.833], ["Ru", 6.909, 13.547, 11.838], ["Ru", 10.828, 11.021, 12.03], ["Ru", 1.446, 3.503, 12.116], ["Ru", 6.463, 8.523, 12.267], ["Ru", 5.394, 0.993, 12.352], ["Ru", 2.104, 6.035, 12.522], ["Ru", 4.475, 12.722, 12.545], ["Ru", 8.419, 10.216, 12.744], ["Ru", 6.052, 3.523, 12.761], ["Ru", 1.671, 1.01, 12.996], ["Ru", 4.064, 7.719, 13.018], ["Ru", 9.088, 12.751, 13.197], ["Ru", 8.016, 5.222, 13.237], ["Ru", 4.705, 10.243, 13.425], ["Ru", 3.647, 2.713, 13.484], ["Ru", 8.664, 7.74, 13.645], ["Ru", 7.597, 0.203, 13.703], ["Ru", 4.299, 5.242, 13.883], ["Ru", 6.676, 11.936, 13.92], ["Ru", 2.3, 9.43, 14.132], ["Ru", 8.247, 2.739, 14.133], ["Ru", 3.864, 0.228, 14.346], ["Ru", 6.266, 6.934, 14.367], ["Ru", 2.956, 11.956, 14.559], ["Ru", 1.888, 4.427, 14.614], ["Ru", 6.909, 9.454, 14.782], ["Ru", 5.836, 1.919, 14.844], ["Ru", 2.528, 6.95, 15.019], ["Ru", 4.932, 13.65, 15.065], ["Ru", 6.489, 4.451, 15.256], ["Ru", 8.877, 11.143, 15.277], ["Ru", 2.112, 1.944, 15.486], ["Ru", 4.497, 8.637, 15.506], ["Ru", 9.532, 13.67, 15.707], ["Ru", 8.455, 6.136, 15.742], ["Ru", 5.152, 11.167, 15.919], ["Ru", 4.083, 3.633, 15.984]], "upper_crystal": {"fills_the_heights_above_A": 16.065, "vectors_A": [[-8.3278, 0.0, 0.0], [-3.4715, -14.2352, 0.0], [-4.3766, -2.5046, 0.2277]], "atoms_A": [["Ru", 10.636, 9.433, 14.149], ["Ru", 9.106, 8.663, 16.16]]}}, "run_times": ["search for the boundary's low forms, on the learned potentials NEP89, PET-MAD-XS and PET-MAD, 3 runs: 4,351 to 4,370 s each on 32 vCPUs (AMD EPYC, Intel Xeon).", "anneals by molecular dynamics, and relaxations with a learned potential, and not DFT (286 atoms): 380 s on one shared H100.", "r²SCAN relaxation of a form of the boundary, in our DFT code, 7 runs (286 atoms): 188 to 1,065 s each on 32 vCPUs (AMD EPYC, AMD EPYC 9755, Intel Xeon).", "r²SCAN single points of the grains' perfect crystals, in our DFT code, 2 runs (2 atoms): 7 to 12 s each on one H200.", "r²SCAN relaxation of the clean boundary, in our DFT code (270 atoms): 11 s on one H200.", "relaxations of the guest in the perfect crystal's holes, on the learned potential PET-MAD (145 atoms): 95 s on 16 vCPUs (Intel Xeon).", "r²SCAN relaxation of the guest in the perfect crystal, in our DFT code, 3 runs (144 to 145 atoms): 184 to 344 s each on 16 vCPUs (AMD EPYC).", "r²SCAN single point of the perfect supercell, in our DFT code (144 atoms): 56 s on 16 vCPUs (AMD EPYC).", "r²SCAN single point of the guest in the perfect crystal, in our DFT code (145 atoms): 90 s on one H200.", "r²SCAN single point of the perfect supercell, in our DFT code (144 atoms): 72 s on one H200.", "PBEsol relaxation of the bulk, in our DFT code (2 atoms): 8 s on 16 vCPUs (AMD EPYC).", "PBEsol single point of the guest in the perfect crystal, in our DFT code (145 atoms): 56 s on one H200.", "PBEsol single point of the perfect supercell, in our DFT code (144 atoms): 40 s on one H200.", "RPBE relaxation of the bulk, in our DFT code (2 atoms): 9 s on 16 vCPUs (AMD EPYC).", "RPBE single point of the guest in the perfect crystal, in our DFT code (145 atoms): 57 s on one H200.", "RPBE single point of the perfect supercell, in our DFT code (144 atoms): 44 s on one H200.", "r²SCAN single point of the bicrystal with its guests, in our DFT code (286 atoms): 178 s on one H100.", "PBEsol single point of the bicrystal with its guests, in our DFT code (286 atoms): 94 s on one H100.", "PBEsol single points of the grains' perfect crystals, in our DFT code (2 atoms): 11 s on one H200.", "RPBE single point of the bicrystal with its guests, in our DFT code (286 atoms): 98 s on one H100.", "RPBE single points of the grains' perfect crystals, in our DFT code (2 atoms): 26 s on one H200.", "r²SCAN single point of the bicrystal, in our DFT code (270 atoms): 165 s on one H200.", "PBEsol single point of the bicrystal, in our DFT code (270 atoms): 92 s on one H200.", "RPBE single point of the bicrystal, in our DFT code (270 atoms): 92 s on one H200.", "r²SCAN transmission in our DFT code (407 atoms): 788 s on one H100.", "PBEsol transmission in our DFT code (407 atoms): 488 s on one H100.", "LAK transmission in our DFT code (407 atoms): 940 s on one H100.", "r²SCAN transmission in our DFT code (399 atoms): 454 s on one H200.", "PBEsol transmission in our DFT code (399 atoms): 405 s on one H200.", "LAK transmission in our DFT code (399 atoms): 567 s on one H200.", "r²SCAN relaxation of the boundary with its guests taken out again, in our DFT code (270 atoms): 36 s on one H100."]}